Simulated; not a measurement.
{"formula": "AgInMo2O8", "space_group": "C2", "property": "band gap", "method": {"name": "HSE06, without phonons or spin–orbit coupling", "program": "dft", "known_error": "In our tests on nine compounds of Cu with an early transition metal, HSE06 was usually too wide, by 0.3 eV on average, and in two such oxides of Ag it was within 0.25."}, "notes": ["HSE06's band edges were sought on its k-mesh, at points where the ground state's bands lie at or near their edges, and where its own levels pointed to a narrower gap. So a place that symmetry doesn't fix is usually taken from those bands, and is only rough.", "HSE06 with spin–orbit coupling isn't set up here for magnets.", "Spin–orbit coupling, which is left out, may change this gap.", "Coordinates of k are in the reciprocal axes of the conventional cell.", "The remaining notes are on the crystal's structure and ground state.", "Without a U, r²SCAN can turn an insulating oxide or halide with moments into a metal.", "r²SCAN can give a metal moments that are too large, or that the real one lacks, and can choose the wrong order."], "caution": "Some of these results are doubtful; see the notes after them.", "structure": {"cell": {"a": 7.019, "b": 37.766, "c": 4.967, "beta": 134.32}, "sites": [["Ag", "2a", 0, 0, 0], ["Ag", "2a", 0, 0.1673, 0], ["Ag", "2b", 0, 0.2276, 0.5], ["In", "2a", 0, 0.8213, 0], ["In", "2b", 0, 0.0697, 0.5], ["In", "2b", 0, 0.4247, 0.5], ["Mo", "2a", 0, 0.3458, 0], ["Mo", "2a", 0, 0.4958, 0], ["Mo", "2a", 0, 0.6459, 0], ["Mo", "2b", 0, 0.5882, 0.5], ["Mo", "2b", 0, 0.7534, 0.5], ["Mo", "2b", 0, 0.9028, 0.5], ["O", "4c", 0.1415, 0.4689, 0.3988], ["O", "4c", 0.1509, 0.9307, 0.8898], ["O", "4c", 0.152, 0.3189, 0.39], ["O", "4c", 0.1538, 0.7805, 0.907], ["O", "4c", 0.1911, 0.3908, 0.4027], ["O", "4c", 0.1912, 0.8588, 0.9029], ["O", "4c", 0.1925, 0.629, 0.4891], ["O", "4c", 0.2238, 0.5992, 0.0193], ["O", "4c", 0.2306, 0.6749, 0.0855], ["O", "4c", 0.2323, 0.5579, 0.572], ["O", "4c", 0.238, 0.021, 0.8774], ["O", "4c", 0.2443, 0.7266, 0.5995]], "relaxed_in": "r²SCAN", "starting_structure": "a calculated one from the Materials Project"}, "values": {"band_gap_eV": 0.2, "gap_type": "indirect, but nearly direct", "valence_top_at": "near k = (0.49, 0.08, −0.25)", "conduction_bottom_at": "near k = (0.51, 0.27, −0.19)", "least_direct_gap_eV": 0.22, "least_direct_gap_at": "near k = (0.51, 0.01, −0.21)", "band_gap_with_spin_orbit_eV": null}, "measured": ["Measured on AgIn(MoO4)2 (phase not stated): optical gap 2.25 eV (powder, nanostructure, hydrothermal nanosheets, UV-vis diffuse reflectance)."], "ground_state": {"method": "r²SCAN", "program": "dft", "energy_above_hull_meV_per_atom": 20, "band_gap_eV": 0.0, "magnetic_order": "ferromagnetic", "kind_of_order_is_decided_in_this_method": false}, "notes_on_the_results": {"notes": ["HSE06 loses the moments that r²SCAN has, so its result is for a state without any.", "At their nearest, the two edges' k-points lie 0.13 Å⁻¹ apart.", "The remaining notes are on the crystal's structure and ground state.", "The crystal's relaxation moved far from the starting structure."]}, "run_times": {"this_property": ["HSE06 single point with band energies, 3 runs (36 atoms, 42 k-points, spin-polarised): from 5.3 min (bands at 10 k-points) to 8.5 min (bands at 15 k-points) on 32 vCPUs (Intel Xeon), summing to 20 min.", "PBEsol+U single point (36 atoms, 9 k-points, spin-polarised): 21 s on 4 vCPUs (Intel Xeon 6975P-C).", "HSE06 single point (36 atoms, 42 k-points, spin-polarised): 5.2 min on 32 vCPUs (Intel Xeon).", "Together these used 13 vCPU-hours."]}}